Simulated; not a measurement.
{"property": "capture of carriers at a defect's level", "host": "4H-SiC", "formula": "SiC", "space_group": "P6_3mc", "defect": "an interstitial C next to an interstitial O", "symbol": "C_i–O_i", "level": "(0/-1)", "method": "Every value is calculated by DFT, and not measured, in our plane-wave PAW DFT code. Each is under its method's name: the screened hybrid HSE06; DD-r²SCAN, which is r²SCAN with a share of 1/ε∞ = 0.151 of unscreened exact exchange; the middle-range hybrid HISS; or plain r²SCAN, whose gap is too narrow. The cell has 160 sites, on r²SCAN's lattice, with a shifted 2×2×2 k-mesh and smooth cutoffs centred on 510 eV (HSE06 and HISS) and 540 eV (DD-r²SCAN and r²SCAN). Each charge's start came from a search of many sites, shapes and spins in r²SCAN and HSE06, on an earlier build. HSE06 relaxed those starts. To find two states that a downhill path joins, one charge's structure is then given the other charge and relaxed. Each method relaxed both states at those spins, and followed each along the line through the minima, with closed shells kept unpolarised. Lower electronic states were searched for at both minima's structures, and not at the other points. The points take a looser SCF tolerance than the default, which moved a test's energy by under 0.2 meV. Where the carrier leaves its orbital on the defect, the difference of the two curves is extended as a straight line. Levels have Kumagai and Oba's correction (Phys. Rev. B 89, 195205), and count from that method's own band edges. The ions beyond the cell are added, as a second vibration that a point charge displaces, to the relaxation energies, Huang–Rhys factors, light, barriers and cross-sections. Cross-sections follow Alkauskas, Yan and Van de Walle (Phys. Rev. B 90, 075202), on each method's anharmonic curves. All take HSE06's electron–phonon coupling with the bands within 26 meV of the edge, uncorrected for the cell's charge, and a point charge's Sommerfeld factor at HSE06's harmonic mean mass. That analysis is by our own code. There is no spin–orbit coupling, dispersion term, vibrational entropy or narrowing of the gap by vibrations.", "lab_check": {"result": "This kind missed most of the marks that were set before it was compared with measurements. Only its levels passed. The figures are HSE06's, mostly for Si, Ge and GaN, and no gate oxide or silicon nitride was checked.", "levels": "Passed in HSE06 and DD-r²SCAN, and missed in the other two. 55 of 57 were found, and missed by 0.13 eV on average (10% of the gap), and by up to 0.67. DD-r²SCAN's missed by 0.13, HISS's by 0.18 and r²SCAN's by 0.28. Differences within a host missed by 0.14 eV, which is 90% of their mean size, though those over 0.2 eV had the right sign in 93% of pairs. The only three in oxides (Ga₂O₃ and ZnO) were all about 0.4 eV too shallow (34 to 71% of their depth). HSE06's gaps of GaN and AlN are 8% too narrow, and the other hybrids' 5 to 16% too wide. Oxides' gaps may be further off.", "relaxation_energies": "Missed. 20 were too large by 0.17 eV on average (53% of the measured mean), as an offset and not a factor, and the other hybrids' were larger still. In GaN about 0.07 eV of that comes from how the measured ones are defined. Changes within a host were good to 28%, and those over 0.1 eV had the right sign in 96% of pairs. Ten phonon energies were 37% too low, largely as they leave out the ions beyond the cell.", "light": "Missed. All 16 energies were too low, by 0.45 eV on average (17%; DD-r²SCAN's missed by 12% and HISS's by 11%) and by up to 1.3 in ZnO, though changes over 0.2 eV within a host all had the right sign. Ten widths in GaN were within 11% on average, but their order was unreliable.", "cross_sections": "Missed badly. 30 of 44 got a value. The 16 that release under three times their relaxation energy were off by a median factor of 10, and by up to 10⁵. The other 14 were off by a median factor of about 6,000, and by up to 10¹⁰ or more, nearly all too low, as were all 7 at attractive centres.", "barriers": "Missed. The cross-sections' own had a value for only 11, which missed by 0.02 eV on average, or as much as their size. Of the 16 classical barriers on the curves, 8 were under 0.1 eV, and the rest were 0.12 to 2.3 eV. So a high barrier or a small cross-section here doesn't show that the real capture is slow."}, "known_error": "A random sample, of 69 levels of 25 defects, was repeated in HSE06 in a cell about twice as large, at one k-point. In gaps over 2 eV the levels moved by 0.3% of the gap on average, the relaxation energies by 1.5% of their mean and the barriers by 5% of theirs. In narrower gaps those were 1.3%, 7% and 27%, the last mostly in a few cases. Cross-sections typically moved under twofold, but at worst by over 10⁵ (in Ge). By the later, fuller set of those repeats, about one in nine distances between the minima, and one in seven Huang–Rhys factors, moved by 10% or more. Searching 26 crossings in all coordinates changed their barriers by about 20% of their mean, and lowered 5 by over 0.1 eV. In a small cell, VASP's HSE06 repeated 172 sums of the two relaxation energies to 0.3% of their mean in the wider gaps, and to 0.5% in the narrower. In one more it ended in another electronic state, and was 55% higher. A barrier that rests on an extended curve is rough. Searching 61 defects again, with three times the random moves, found a lower state at 7 of their 183 stable charges (4%).", "definitions": "Q is the mass-weighted distance along the straight line from the higher charge's minimum (x = 0) to the lower's (x = 1). A charge's relaxation energy is its energy at the other's structure above its own minimum. Its phonon energy is from the cell's curvature along Q about that minimum, and its Huang–Rhys factor counts the phonons in its relaxation. A barrier on the curves is the least classical energy at which the two states meet, with the carrier at its band's edge. Tunnelling or a crossing off the line can make a real activation energy far lower, and a repulsive centre's field adds to it. Marcus's is (released − λ)²/4λ, for the mean relaxation energy λ, where the two are within twofold. A capture is inverted if it releases more than the final charge's relaxation energy. Light's energies are vertical ones, between the level and that band's edge. They're given where they lie in the gap and both charges keep the carrier on the defect, and don't show that it glows. A width is at half height, for a Gaussian. It takes one vibration along the line for all those in the cell, and so is narrower than they would give wherever soft and stiff ones both take part. A cross-section is for direct capture by many phonons alone, into one final structure, and is the coefficient over √(3kT/m), with the density-of-states mass. It leaves out capture through excited or hydrogen-like states, other vibrations, Auger capture and light, so a real one can be far larger. The carrier is taken to be in its band, though many oxides trap holes by themselves. A host's atom between the sites, with an empty site beside it, has sometimes just swung aside by about 1 Å, with its bonds whole. A small v is a vacancy.", "notes_with_values_in_HSE06_unless_they_name_another_method": ["Some of these results are doubtful; see the notes after them."], "band_gap_eV": {"HSE06": 3.14, "DD-r²SCAN": 3.5, "HISS": 3.68, "r²SCAN": 2.61}, "level_above_valence_band_eV": {"HSE06": 1.89, "DD-r²SCAN": 1.93, "HISS": 2.08, "r²SCAN": 1.48}, "distance_between_the_minima_u½Å": {"HSE06": 0.79, "DD-r²SCAN": 0.76, "HISS": 0.81, "r²SCAN": 0.72}, "longest_move_of_an_atom_Å": {"HSE06": 0.07, "DD-r²SCAN": 0.06, "HISS": 0.07, "r²SCAN": 0.06}, "part_of_each_relaxation_energy_from_ions_beyond_the_cell_eV": 0.09, "states": [{"charge": 0, "net_spin_μB": 0, "structure_in_HSE06": "One O lies between the sites, with 1 C at 1.36 Å and 3 Si at 1.89 to 2.02 Å. Those two atoms are 1.36 Å apart. Of the host's other atoms, these have drawn apart: Si–C from 1.88 to 2.64 Å and Si–C from 1.88 to 2.52 Å.", "relaxation_energy_eV": {"HSE06": 0.47, "DD-r²SCAN": 0.49, "HISS": 0.54, "r²SCAN": 0.43}, "phonon_energy_meV": {"HSE06": 71, "DD-r²SCAN": 75, "HISS": 75, "r²SCAN": 74}, "Huang_Rhys_factor": {"HSE06": 6.2, "DD-r²SCAN": 6.1, "HISS": 6.7, "r²SCAN": 5.4}}, {"charge": -1, "net_spin_μB": 1, "structure_in_HSE06": "Of the host's other atoms, these have drawn apart: Si–C from 1.88 to 2.61 Å and Si–C from 1.88 to 2.57 Å.", "relaxation_energy_eV": {"HSE06": 0.49, "DD-r²SCAN": 0.51, "HISS": 0.56, "r²SCAN": 0.45}, "phonon_energy_meV": {"HSE06": 76, "DD-r²SCAN": 79, "HISS": 80, "r²SCAN": 77}, "Huang_Rhys_factor": {"HSE06": 6.1, "DD-r²SCAN": 6.0, "HISS": 6.7, "r²SCAN": 5.4}}], "electron_capture": {"reaction": "C_i–O_i(0) + e⁻ → C_i–O_i(-1)", "centre": "neutral", "energy_released_eV": {"HSE06": 1.25, "DD-r²SCAN": 1.57, "HISS": 1.6, "r²SCAN": 1.13}, "Marcus's_barrier_eV": {"HSE06": 0.31, "DD-r²SCAN": 0.58, "HISS": 0.5, "r²SCAN": 0.27}, "emitted_light_eV": {"HSE06": 0.76, "DD-r²SCAN": 1.06, "HISS": 1.04, "r²SCAN": 0.68}, "its_width_at_0_K_eV": {"HSE06": 0.47, "DD-r²SCAN": 0.48, "HISS": 0.51, "r²SCAN": 0.45}, "absorbed_light_that_frees_the_carrier_eV": {"HSE06": 1.73, "DD-r²SCAN": 2.06, "HISS": 2.14, "r²SCAN": 1.56}, "direct_multiphonon_cross_section_at_300_K_cm²": {"HSE06": 1.5e-17, "DD-r²SCAN": 5.5e-19, "HISS": 1.4e-18, "r²SCAN": 2.4e-17}, "its_range_among_the_hybrids_in_decades": 1.4, "in_HSE06": {"coupling_eV_per_u½Å": 0.032, "coupling_taken_at": "C_i–O_i(-1)", "Sommerfeld_factor_at_300_K": 1.0, "coefficient_at_300_K_cm³_per_s": 2.9e-10, "cross_section_cm²": {"150 K": 1.6e-17, "450 K": 1.9e-17}, "its_activation_energy_near_300_K_eV": 0.01}}, "hole_capture": {"reaction": "C_i–O_i(-1) + h⁺ → C_i–O_i(0)", "centre": "attractive", "energy_released_eV": {"HSE06": 1.89, "DD-r²SCAN": 1.93, "HISS": 2.08, "r²SCAN": 1.48}, "Marcus's_barrier_eV": {"HSE06": 1.02, "DD-r²SCAN": 1.04, "HISS": 1.06, "r²SCAN": 0.62}, "emitted_light_eV": {"HSE06": 1.41, "DD-r²SCAN": 1.45, "HISS": 1.54, "r²SCAN": 1.05}, "its_width_at_0_K_eV": {"HSE06": 0.46, "DD-r²SCAN": 0.47, "HISS": 0.49, "r²SCAN": 0.44}, "absorbed_light_that_frees_the_carrier_eV": {"HSE06": 2.38, "DD-r²SCAN": 2.44, "HISS": 2.64, "r²SCAN": 1.93}, "doubts_on_the_cross_section": "In HSE06 the capture releases over three times its relaxation energy, where one vibration gives far too little, and other routes usually take over. An attractive centre often captures much faster through its hydrogen-like states.", "direct_multiphonon_cross_section_at_300_K_cm²": {"HSE06": 2.7e-20, "DD-r²SCAN": 2.3e-20, "HISS": 1.3e-20, "r²SCAN": 3.7e-18}, "its_range_among_the_hybrids_in_decades": 0.3, "in_HSE06": {"coupling_eV_per_u½Å": 0.024, "coupling_taken_at": "C_i–O_i(0)", "Sommerfeld_factor_at_300_K": 13.0, "coefficient_at_300_K_cm³_per_s": 2.5e-13, "cross_section_cm²": {"150 K": 3.6e-20, "450 K": 4.2e-20}, "its_activation_energy_near_300_K_eV": 0.01}}, "agreement_between_methods": {"the_level_lies": {"in the gap's upper half": "HSE06, DD-r²SCAN, HISS and r²SCAN"}, "the_lower_barrier_on_the_curves_is": {"the electron's": "HSE06, DD-r²SCAN, HISS and r²SCAN"}, "the_electron's_capture_is": {"inverted": "HSE06, DD-r²SCAN, HISS and r²SCAN"}, "the_hole's_capture_is": {"inverted": "HSE06, DD-r²SCAN, HISS and r²SCAN"}, "range_of_λ_among_the_hybrids_as_percent_of_its_mean": 13}, "atoms_in_HSE06": {"orbital_that_takes_the_carrier": "By Löwdin's projections at x = 0.5 and one k-point, which can make like atoms differ, it has 51% on C2 (mostly p) and 10% on C1 (mostly p), and 4% on the half of the atoms that is furthest from the defect.", "bonds_and_near_distances_that_change_most_Å_from_0_to_-1": ["Si3–C1 1.919 → 1.837", "Si5–O1 2.019 → 1.941", "Si2–C2 1.893 → 1.817", "C2–C1 1.344 → 1.405", "C1–O1 1.365 → 1.412", "Si4–O1 1.975 → 1.938"], "columns": "atom | place at x = 0, in Å from the defect's middle | move to x = 1, in Å | moments at x = 0 and 1, in μB | Bader charges likewise", "nearest_atoms": ["C1 | -0.01 0.36 0.58 | 0.03 -0.02 0.04 | 0.00 0.10 | -0.56 -0.86", "O1 | 0.01 -0.36 -0.58 | 0.02 -0.05 0.01 | 0.00 0.01 | -1.49 -1.50", "C2 | 0.10 1.66 0.22 | -0.04 0.02 -0.05 | 0.00 0.43 | -1.28 -1.56", "Si1 | -1.71 0.04 1.30 | 0.04 0.00 -0.02 | 0.00 0.04 | 2.86 2.86", "Si2 | 0.05 1.21 -1.62 | -0.01 0.01 0.03 | 0.00 0.06 | 2.90 2.91", "Si3 | 1.75 0.08 1.28 | -0.04 -0.02 0.00 | 0.00 0.04 | 2.84 2.86", "Si5 | 1.53 -1.44 -1.35 | -0.03 0.02 0.02 | 0.00 0.00 | 2.88 2.88", "C3 | -1.58 0.33 -2.13 | 0.00 0.00 -0.01 | 0.00 0.02 | -2.80 -2.83", "C4 | 1.66 0.32 -2.13 | -0.01 0.01 -0.01 | 0.00 0.02 | -2.82 -2.83", "C5 | -1.62 -1.66 0.57 | 0.00 -0.02 0.00 | 0.00 0.01 | -2.80 -2.82", "C6 | 1.67 -1.63 0.57 | 0.02 -0.03 0.01 | 0.00 0.01 | -2.79 -2.82"]}, "curves_in_HSE06": {"columns": "x | Q in u½Å | the cell's energy in eV above its own minimum, of C_i–O_i(0) | of C_i–O_i(-1). Brackets mark a point that the curve leaves out, as one charge's electrons are changing their state there or before it, and a dash one that wasn't obtained.", "points": ["-2.83 | -2.22 | 2.573 | –", "-2.02 | -1.59 | 1.381 | (2.899)", "-1.29 | -1.02 | 0.587 | 1.907", "-0.61 | -0.48 | 0.135 | 1.001", "0.00 | 0.00 | 0.000 | 0.405", "0.25 | 0.20 | 0.024 | 0.231", "0.50 | 0.39 | 0.095 | 0.104", "0.75 | 0.59 | 0.215 | 0.026", "1.00 | 0.79 | 0.386 | 0.000", "1.58 | 1.24 | 0.975 | 0.147", "2.16 | 1.70 | 1.851 | 0.610", "3.34 | 2.63 | 4.499 | 2.610"]}, "host_crystal": {"primitive_cell_Å": ["3.0779 0.0000 0.0000", "-1.5390 2.6655 0.0000", "0.0000 0.0000 10.0772"], "supercell_matrix": [[0, 4, 0], [2, -1, -1], [-5, -2, 0]], "nearest_image_Å": 12.3, "means_over_directions_in_r²SCAN": {"optical_permittivity": 6.64, "static_permittivity": 10.0, "mean_longitudinal_optical_phonon_meV": 121}, "masses_of_one_band_and_valley_in_HSE06": {"electron": {"density_of_states": 0.35, "harmonic_mean": 0.34}, "hole": {"density_of_states": 1.6, "harmonic_mean": 0.68}}}, "notes_on_the_results": {"notes_with_values_in_HSE06_unless_they_name_another_method": ["This C_i–O_i(0) lies 0.87 eV above the lowest that was found at that charge, and so is metastable. The level between the two charges' lowest states is at 2.75 eV from the valence band's edge."]}, "run_times": ["HSE06 relaxation and search for lower electronic states in our DFT code, 4 runs (162 atoms): 25 to 45 s each on one H100.", "HSE06 in our DFT code: both charges' relaxations, the points of both curves, and the searches for lower electronic states (162 atoms): 197 s on one H100.", "HSE06 relaxation of the perfect supercell, and band edges in the primitive cell, in our DFT code (160 atoms): 17 s on one H200.", "HSE06 electron–phonon couplings with the band edges in our DFT code (162 atoms): 163 s on one H100.", "DD-r²SCAN in our DFT code: both charges' relaxations, the points of both curves, and the searches for lower electronic states (162 atoms): 278 s on one H100.", "DD-r²SCAN relaxation of the perfect supercell, and band edges in the primitive cell, in our DFT code (160 atoms): 22 s on one H200.", "HISS in our DFT code: both charges' relaxations, the points of both curves, and the searches for lower electronic states (162 atoms): 239 s on one H100.", "HISS relaxation of the perfect supercell, and band edges in the primitive cell, in our DFT code (160 atoms): 24 s on one H200.", "r²SCAN in our DFT code: both charges' relaxations, the points of both curves, and the searches for lower electronic states (162 atoms): 1,326 s on 32 vCPUs (AMD EPYC 9755).", "r²SCAN relaxation of the perfect supercell, and band edges in the primitive cell, in our DFT code (160 atoms): 27 s on 32 vCPUs (AMD EPYC)."]}